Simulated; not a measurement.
{"formula": "MgBeSn2P4", "space_group": "I-4", "property": "surface energy and band edges", "of": {"face": "(1 0 1)", "terminations": ["half a plane of Mg, with P at 0.70 Å beneath it as cut", "half a plane of Mg, with P at 0.46 Å beneath it as cut"]}, "method": {"name": "r²SCAN on a slab, with HSE06 for the band edges that are marked so", "program": "dft", "known_error": "In our tests on ten faces, ionisation energies were on average 0.4 eV off in HSE06 and 0.8 in r²SCAN, and up to 1.1 and 1.7 too low (MgO), and seven faces' affinities 0.3 and 0.4 eV off on average, and up to 0.9 and 1.2; the surface energy is untested."}, "notes": ["The band edges given are the crystal's own.", "The surface stress is rough: in our test on one face of a metal, it went from 0.8 to 1.9 N/m with the mesh and the thickness.", "The cut leaves half of one plane on each side, and a face that ends in a whole plane can have very different values.", "The cut breaks 5.6 Mg–P (2.51 Å), 2.8 Be–P (2.22 Å) and 2.8 Sn–P (2.54 Å) bonds per nm², for the two new faces together.", "The slab's two sides differ, so its energy and stress are their means, and any pair of numbers is in the order of the terminations.", "The slab is bare and stoichiometric. A learned potential (PET-OMat) chose its cut and starting positions, from which r²SCAN relaxed it, with its middle held. A reconstruction may have been missed.", "The values leave out spin–orbit coupling.", "The remaining notes are on the crystal's structure and ground state.", "The gap in r²SCAN is typically 20 to 30% too narrow, by our tests."], "caution": "Some of these results are doubtful; see the notes after them.", "structure": {"cell": {"a": 5.613, "c": 11.34}, "sites": [["Mg", "2a", 0, 0, 0], ["Be", "2c", 0, 0.5, 0.25], ["Sn", "2b", 0, 0, 0.5], ["Sn", "2d", 0, 0.5, 0.75], ["P", "8g", 0.2251, 0.2739, 0.1346]], "relaxed_in": "r²SCAN", "starting_structure": "a calculated one from the Open Quantum Materials Database", "slab": {"atoms": 64, "thickness_A": 20.1, "surface_cell": {"a": 6.92, "b": 10.53, "gamma": 103.0}}}, "values": {"mean_surface_energy_J_per_m2": 1.02, "ionisation_energy_eV": [4.97, 4.87], "electron_affinity_eV": [3.52, 3.42], "ionisation_energy_hse06_eV": [5.16, 5.1], "electron_affinity_hse06_eV": [3.28, 3.23], "work_function_eV": [4.69, 4.59], "mean_tensile_surface_stress_averaged_over_directions_N_per_m": 0.9, "outer_atoms_move_out_from_slab_middle_A": [{"Mg": -0.56}, {"Mg": -0.71}]}, "ground_state": {"method": "r²SCAN", "program": "dft", "energy_above_hull_meV_per_atom": 30, "magnetic_order": "none"}, "notes_on_the_results": {"notes": ["Relaxing forms new P–P bonds of 2.16 Å.", "It moves P atoms by up to 1.6 Å, so the values are of a face that has rearranged, and may no longer end as it was cut.", "The slab has no gap, because its faces have states of their own or charge passes between them. Moments or a larger reconstruction could open a gap and lower the energy.", "HSE06 was run on a mesh that is coarse for a slab with no gap, so its band edges are less sure.", "Another cut of this face, which the learned potential puts about as low or lower, wasn't calculated to the end or failed a check."]}, "run_times": {"this_property": ["The learned potential PET-OMat, first guess at the structure, which DFT may not use (8 atoms): 7 s on 4 vCPUs (Intel Xeon).", "The learned potential PET-OMat, screening and relaxations of candidate slabs, 5 runs (at most 128 atoms): from 52 s (1 face) to 5.1 min (14 faces) on 16 vCPUs, summing to 9.7 min.", "r²SCAN single point, 23 runs: from 15 s (40 atoms, 9 k-points, cell with vacuum) to 3.1 min (64 atoms, 48 k-points, cell with vacuum) on 16 vCPUs (Intel Xeon), summing to 28 min.", "r²SCAN single point, 4 runs: from 13 s (8 atoms, 72 k-points) to 25 s (16 atoms, 40 k-points) on 4 vCPUs (Intel Xeon), summing to 76 s.", "r²SCAN single point, 4 runs: from 10 s (8 atoms, 63 k-points) to 71 s (8 atoms, 1,040 k-points) on 4 vCPUs, summing to 2.4 min.", "r²SCAN relaxation in a fixed cell (24 atoms, 9 k-points, cell with vacuum, 6 steps): 82 s on 4 vCPUs (Intel Xeon Platinum 8488C).", "r²SCAN relaxation in a fixed cell, 7 runs (cell with vacuum): from 39 s (40 atoms, 9 k-points, 7 steps) to 3.4 min (48 atoms, 24 k-points, 7 steps) on 16 vCPUs, summing to 13 min.", "r²SCAN single point with band energies (40 atoms, 9 k-points, bands at 20 k-points, cell with vacuum): 27 s on 16 vCPUs (Intel Xeon).", "r²SCAN single point with band energies, 2 runs (8 atoms, bands at 1 k-point): 9 s (75 k-points) and 9 s (4×4×4 k-mesh) on 4 vCPUs (Intel Xeon).", "HSE06 single point with band energies (8 atoms, 75 k-points, bands at 3 k-points): 16 s on 16 vCPUs (AMD EPYC).", "HSE06 single point, 3 runs (cell with vacuum): from 23 s (24 atoms, 4 k-points) to 2.8 min (48 atoms, 6 k-points) on 16 vCPUs (Intel Xeon), summing to 4.4 min.", "Together these used 15 vCPU-hours.", "These runs were for 7 cuts of its faces together."]}}